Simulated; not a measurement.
{"formula": "BiSnTaO6", "space_group": "P-31c", "property": "effective masses", "method": {"name": "r²SCAN without spin–orbit coupling or phonons, as the bare bands' conductivity masses, averaged over each edge's carriers at 300 K", "program": "The DFT code and BoltzTraP2 26.3.1", "known_error": "Without spin–orbit coupling, masses in compounds of Tl, Pb, Bi, Po or At can be far off, and in our tests on two lead chalcogenides were about four times the measured ones or more."}, "notes": ["A carrier's mass is the harmonic mean over directions.", "The distance to the next band is the least at one k-point, among the states within 0.1 eV of the edge.", "Spin–orbit coupling on its heavy atoms can change the masses markedly.", "The remaining notes are on the crystal's structure and ground state.", "With spin–orbit coupling a gap in r²SCAN is usually too narrow, so it needn't be nearer the real one than the gap without."], "structure": {"cell": {"a": 5.369, "c": 9.865}, "sites": [["Bi", "2b", 0, 0, 0], ["Sn", "2c", "1/3", "2/3", 0.25], ["Ta", "2d", "2/3", "1/3", 0.25], ["O", "12i", 0.0097, 0.3707, 0.6392]], "relaxed_in": "r²SCAN", "starting_structure": "a calculated one from the Alexandria database"}, "values": {"electron_mass_mₑ": 0.48, "electron_masses_by_direction_mₑ": {"in the ab plane": 0.39, "along c": 0.93}, "electron_density_of_states_mass_mₑ": 0.5, "effective_density_of_conduction_states_at_300_K_per_cm3": 8.9e+18, "conduction_bottom_at": "Γ", "distance_to_the_next_conduction_band_eV": 0.5, "hole_mass_mₑ": 0.61, "hole_masses_by_direction_mₑ": {"in the ab plane": 0.67, "along c": 0.52}, "hole_density_of_states_mass_mₑ": 0.59, "effective_density_of_valence_states_at_300_K_per_cm3": 1.1e+19, "valence_top_at": "Γ", "distance_to_the_next_valence_band_eV": 1.14}, "ground_state": {"method": "r²SCAN", "program": "dft", "energy_above_hull_meV_per_atom": 87, "magnetic_order": "none"}, "notes_on_the_results": {"notes": ["The remaining notes are on the crystal's structure and ground state.", "Without spin–orbit coupling, a wide gap in r²SCAN of an oxide of Bi is typically within about 10% of the measured edge of absorption."]}, "run_times": {"this_property": ["r²SCAN single point with band energies (18 atoms, 48 k-points, bands at 40 k-points): 15 s on 4 vCPUs (AMD EPYC).", "r²SCAN single point with band energies, 4 runs (18 atoms, 48 k-points): from 6 s (bands at 53 k-points) to 20 s (bands at 320 k-points) on 16 vCPUs (AMD EPYC), summing to 48 s.", "BoltzTraP2, band interpolation and Boltzmann transport (18 atoms, 3 bands, 124 irreducible k-points): 4 s on 4 vCPUs (AMD EPYC).", "Together these used 14 vCPU-minutes."]}}